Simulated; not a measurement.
{"formula": "Li3LaP2", "space_group": "P-3m1", "property": "refractive index and optical absorption", "method": {"name": "r²SCAN by independent particles, moved to HSE06's gap, without excitons, local fields, phonons or spin–orbit coupling", "program": "dft", "known_error": "In our tests on 54 crystals with direct gaps over 1.2 eV, it missed the refractive index measured below the gap by 3% on average, while Abbe numbers were about a quarter too high, and absorption near the edge was often only half the measured."}, "notes": ["r²SCAN misplaces the f levels of La, so the transitions from or to them are unreliable.", "The onsets share the error of HSE06's gap. In our tests on 150 semiconductors to which it gave 1 to 4 eV, HSE06 missed the measured gap by 0.3 eV on average, and was up to about 1 eV too narrow in ionic ones."], "values": {"refractive_index_at_long_wavelengths": 3.15, "electronic_permittivity": 9.9, "refractive_index_at_589_nm": 3.61, "refractive_index_at_589_nm_by_polarisation": {"across c": 3.66, "along c": 3.52}, "birefringence_at_long_wavelengths": 0.016, "birefringence_at_589_nm": 0.141, "abbe_number": null, "onset_of_direct_absorption_at_1_per_μm_eV": 1.46, "onset_above_band_gap_eV": 0.44, "onset_of_direct_absorption_at_10_per_μm_eV": 1.71, "direct_absorption_at_589_nm_per_μm": 19, "efficiency_of_an_ideal_solar_cell_0.5_μm_thick_by_direct_absorption_percent": 19.9}, "structure": {"cell": {"a": 4.238, "c": 6.899}, "sites": [["Li", "1a", 0, 0, 0], ["Li", "2d", "1/3", "2/3", 0.1373], ["La", "1b", 0, 0, 0.5], ["P", "2d", "1/3", "2/3", 0.7624]], "relaxed_in": "r²SCAN", "starting_structure": "a calculated one from the Materials Project"}, "ground_state": {"method": "r²SCAN", "program": "dft", "energy_above_hull_meV_per_atom": 0, "magnetic_order": "none"}, "notes_on_the_results": {"notes": ["Every transition is moved up by 0.24 eV, which makes the least direct gap 1.45 eV, as in HSE06. The band gap in HSE06 is 1.02 eV, and without phonons nothing is absorbed between the two.", "The transition across r²SCAN's least direct gap, at L, is allowed: its Kane energy 2|p|²/m is 1.62 eV, as a mean over polarisations (0.85 across c and 3.2 along c). Another strong transition lies only 0.12 eV higher, and isn't counted.", "The polarisations' onsets lie close together: their spread, from where one reaches 1 per μm to where all do, is 0.03 eV.", "Up to 8 eV, the mean ε₂, smoothed by 0.1 eV, has peaks of 9.8 at 3.1 eV and 11 at 4.8 eV.", "Light of 589 nm lies above the direct gap, so the index there is the real part of a complex one, which we haven't tested and which can change fast with the wavelength. The mean index doesn't rise from 656 nm to 486, where it is 3.73 and 3.40, so it has no Abbe number.", "Sunlight (AM1.5G) offers 47.3 mA/cm² above the band gap of 1.02 eV, of which a film 500 nm thick on a mirror, with no reflection at its front, absorbs 30.2 by direct transitions. With only the radiative loss of a perfect absorber with that gap, a film's efficiency would be 19.9%. With so indirect a gap a real film also absorbs with a phonon's help, as silicon does, and could be far more efficient.", "The remaining notes are on the crystal's structure and ground state.", "At its size, the gap in r²SCAN is typically 20 to 40% too narrow, by our tests, and can be under half the real one."]}, "run_times": {"this_property": ["HSE06 single point with band energies (6 atoms, 196 k-points, bands at 3 k-points): 13 s on 16 vCPUs (AMD EPYC).", "r²SCAN single point with independent-particle optics (6 atoms, 196 k-points, 49 bands, k·p interpolation between the k-points): 24 s on 4 vCPUs (Intel Xeon).", "r²SCAN single point with independent-particle optics (6 atoms, 196 k-points, 1 k-point for the optics, 21 empty bands): 7 s on 4 vCPUs (Intel Xeon).", "Together these used 5.5 vCPU-minutes."]}}